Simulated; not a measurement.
{"formula": "CuFeS2", "space_group": "I-42d", "property": "relaxed structure and ground state", "method": {"name": "r²SCANh", "program": "dft", "in_general": "The crystal is relaxed with density functional theory in a plane-wave PAW code, using r²SCANh, a hybrid of r²SCAN with a tenth of exact exchange, with spin. DFT starts from a learned potential's guess (PET-MAD or PET-OMat) where that lies near the starting structure, and from the starting structure too where the guess goes far. A few collinear magnetic orders are tried wherever a moment survives, and the relaxation keeps the starting symmetry unless such an order lowers it. All this is at 0 K, for perfectly ordered crystals, without zero-point energy, spin–orbit coupling, a Hubbard U or long-range dispersion forces. Here r²SCAN relaxes each crystal first and searches its magnetic orders. r²SCANh then relaxes it again on a coarser k-mesh, and its energy is corrected to the usual mesh by the change that r²SCAN shows between the two. That leaves an error of about 2 meV per atom in an insulator, and up to 20 in a metal. Where both functionals give a crystal no moments and a gap of over 0.15 eV, and r²SCAN shows that the coarser mesh displaces its structure, that is corrected in the same way."}, "caution": "Some of these results are doubtful; see the notes after them.", "values": {"volume_Å3_per_atom": 18.25, "density_g_per_cm3": 4.17, "formation_energy_eV_per_atom": -0.601, "band_gap_eV": 1.32, "least_direct_gap_eV": 1.48, "magnetic_order": "antiferromagnetic", "net_spin_moment_μB_per_formula_unit": 0.0, "largest_atomic_spin_moment_μB": 3.59}, "structure": {"cell": {"a": 5.286, "c": 10.448}, "sites": [["Cu", "4a", 0, 0, 0], ["Fe", "4b", 0, 0, 0.5], ["S", "8d", 0.2549, 0.25, 0.125]], "relaxed_in": "r²SCANh", "starting_structure": "a measured one from the Crystallography Open Database", "before_relaxation": {"space_group": "I-42d", "cell": {"a": 5.289, "c": 10.422}, "sites": [["Cu", "4a", 0, 0, 0], ["Fe", "4b", 0, 0, 0.5], ["S", "8d", 0.2574, 0.25, 0.125]]}}, "measured": ["Measured at an unlisted temperature: a = 5.289 Å and c = 10.422 Å (Elliot, Acta Crystallographica B, 2010; COD 2104742). The relaxed volume is 0.1% larger. In the measured cell, the relaxed fractional coordinates put every atom within 0.02 Å of its measured place."], "notes_on_the_results": {"notes": ["Relaxed CuFeS₂: space group I-42d, 8 atoms in the primitive cell, 18.25 Å³ per atom, 4.17 g/cm³", "Neighbours: Cu has 4 S at 2.30 Å [CuS₄ tetrahedron]. Fe has 4 S at 2.27 Å [FeS₄ tetrahedron]. S has 2 Fe at 2.27 Å and 2 Cu at 2.30 Å. The shortest Cu–Cu distance is 3.72 Å, Cu–Fe 3.72 Å and Fe–Fe 3.72 Å.", "Formation energy: −0.601 eV per atom, from fcc Cu (space group Fm-3m), ferromagnetic bcc Fe (space group Im-3m) and orthorhombic S₈ (space group Fddd).", "Magnetism: antiferromagnetic, with no net moment. Spins are opposed in all of the Fe–Fe pairs at 3.72 Å and in none at 5.29 Å. The spins form alternating (001) layers, 2.6 Å apart. The moments within atomic spheres, whose radii are about 0.4 of each atom's shortest bond and so grow with it, are Fe ±3.59 μB. r²SCAN searched the magnetic orders from 11 collinear starts, and its best with opposed spins was then relaxed in r²SCANh, as were parallel spins. In r²SCANh it lies 361 meV per Fe below them, give or take 80 on these k-meshes. Only one of the two has a gap, so they may differ in the state of their orbitals and not just in the coupling of their spins. So that difference isn't given as the energy between orders. In r²SCAN itself, the best order with opposed spins lies 392 meV per Fe below parallel spins.", "r²SCAN had relaxed the crystal to 18.00 Å³ per atom.", "In our tests HSE06 gave gaps of over 1 eV to several magnetic chalcogenides of V to Ni that may really be metals. So this one's gap may be false too, and its energy and structure are less sure than usual.", "Band gap (r²SCANh): 1.32 eV, indirect, from the zone-boundary point k = (0.5, 0.5, 0) to the zone-boundary point k = (0, 0, 1). The least direct gap is 1.48 eV, at the zone-boundary point k = (0.5, 0.5, 0). On this structure r²SCAN's gap is 0.49 eV, and its least direct gap is 0.72 eV. Here k is in the reciprocal axes of the conventional cell."], "on_the_method": {"caveats": ["In our tests HSE06 gave gaps of over 1 eV to several magnetic chalcogenides of V to Ni that may really be metals. So this one's gap may be false too, and its energy and structure are less sure than usual."]}}, "run_times": {"this_calculation": ["r²SCAN single point, 18 runs (8 atoms): from 5 s (245 k-points, light settings) to 54 s (600 k-points, spin-polarised) on 4 vCPUs (AMD EPYC), summing to 6.3 min.", "r²SCAN single point, 4 runs (16 atoms, 128 k-points, spin-polarised, light settings): 22 to 98 s each on 16 vCPUs, summing to 4.0 min.", "r²SCAN relaxation, 4 runs (spin-polarised): from 33 s (8 atoms, 147 k-points, 5 steps) to 1.8 min (16 atoms, 60 k-points, 6 steps) on 16 vCPUs (AMD EPYC), summing to 4.4 min.", "r²SCANh single point, 5 runs (8 atoms, 75 k-points, spin-polarised): 48 s to 3.0 min each on 16 vCPUs (Intel Xeon), summing to 11 min.", "PBEsol+U single point, 3 runs (8 atoms, 16 k-points, spin-polarised): 3 to 7 s each on 4 vCPUs, summing to 14 s.", "PBEsol+U search for the lowest filling of the orbitals (8 atoms, 16 k-points, spin-polarised, light settings): 17 s on 4 vCPUs (AMD EPYC).", "r²SCANh relaxation, 2 runs (8 atoms, 75 k-points, spin-polarised, 4 steps): 3.4 to 5.4 min each on 16 vCPUs (AMD EPYC).", "r²SCAN single point with band energies (8 atoms, 245 k-points, bands at 127 k-points, spin-polarised): 15 s on 16 vCPUs (AMD EPYC).", "r²SCAN single point with band energies (8 atoms, 245 k-points, bands at 8 k-points, spin-polarised): 29 s on 4 vCPUs (AMD EPYC).", "r²SCANh single point with band energies (8 atoms, 75 k-points, bands at 5 k-points, spin-polarised): 2.1 min on 16 vCPUs (Intel Xeon).", "Together these used 8.6 vCPU-hours."]}}